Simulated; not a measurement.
{"formula": "Mg", "space_group": "P6_3/mmc", "property": "relaxed structure and ground state", "method": {"name": "vdW-DF2", "program": "VASP 6.6.1", "in_general": "The crystal is relaxed with density functional theory in VASP, a plane-wave PAW code, using vdW-DF2, a nonlocal van der Waals functional, with spin. DFT starts from a learned potential's guess (PET-MAD or PET-OMat) where that lies near the starting structure, and from the starting structure too where the guess goes far. A few collinear magnetic orders are tried wherever a moment survives, and the relaxation keeps the starting symmetry unless such an order lowers it. All this is at 0 K, for perfectly ordered crystals, without zero-point energy, spin–orbit coupling or a Hubbard U. VASP gives the energies, forces and stresses, and our own optimiser moves the atoms and the cell, with the stress corrected for the finite cutoff."}, "structure": {"cell": {"a": 3.193, "c": 5.24}, "sites": [["Mg", "2c", "1/3", "2/3", 0.25]], "relaxed_in": "vdW-DF2", "starting_structure": "a measured one from the Crystallography Open Database", "before_relaxation": {"space_group": "P6_3/mmc", "cell": {"a": 3.209, "c": 5.21}, "sites": [["Mg", "2c", "1/3", "2/3", 0.25]]}}, "values": {"volume_Å3_per_atom": 23.13, "density_g_per_cm3": 1.75, "formation_energy_eV_per_atom": 0.0, "band_gap_eV": 0.0, "magnetic_order": "none"}, "measured": ["Measured at 298 K: a = 3.209 Å and c = 5.210 Å (Straumanis, Journal of Applied Physics, 1949; COD 9012001). The relaxed volume is 0.4% smaller."], "notes_on_the_results": {"notes": ["Relaxed Mg: space group P6_3/mmc, 2 atoms in the primitive cell, 23.13 Å³ per atom, 1.75 g/cm³", "Neighbours: Mg has 12 Mg (6 at 3.19 and 6 at 3.20 Å) [anticuboctahedron].", "Formation energy: 0.000 eV per atom, from hcp Mg (space group P6_3/mmc).", "Magnetism: no moments survive from a start with parallel spins.", "Band gap (vdW-DF2): none, so it is a metal. The density of states at the Fermi level, averaged over about 0.1 eV, is 0.40 per eV per atom."]}, "run_times": {"this_calculation": ["VASP, vdW-DF2 single point (2 atoms, 144 k-points, spin-polarised, light settings): 15 s on 16 vCPUs (AMD EPYC).", "The learned potential PET-OMat, finite-difference Hessian to precondition DFT's relaxation, 2 runs (2 atoms): 10 to 15 s each on 4 vCPUs (AMD EPYC).", "VASP, vdW-DF2 relaxation, 2 runs (2 atoms): 56 s (1,152 k-points, 6 steps) and 60 s (3,179 k-points, 4 steps) on 16 vCPUs.", "VASP, vdW-DF2 single point with band energies (2 atoms, 1,152 k-points, bands at 218 k-points): 33 s on 16 vCPUs (Intel Xeon).", "Together these used 45 vCPU-minutes."]}}